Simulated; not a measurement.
{"formula": "TiTaSb", "space_group": "I4/mmm", "property": "magnetic ground state among collinear orders", "method": {"name": "r²SCAN", "program": "dft", "known_error": "On metals with no moment on V to Ni or in an f shell in our tests, it told rightly whether a magnet has a net moment or is an antiferromagnet in 4 of 7, gave moments to 7 of 18 that have no magnetic order, and made weak magnets' moments several times too large. Its competing phases and elements may have used any of our builds. Put on one zero, their energies agreed within 0.13 meV per atom in nine of ten, but about one magnetic run in fifty ended in another state."}, "notes": ["The moments are spins alone, and a site's is that within a sphere whose radius is about 0.4 of its atom's shortest bond.", "The values with spin–orbit coupling rest on a further run, with no atom moved and the spins started along c. All the others leave it out."], "caution": "Some of these results are doubtful; see the notes after them.", "values": {"magnetic_order": "antiferromagnetic", "kind_of_order_is_decided_in_this_method": true, "net_moment_μB_per_formula_unit": 0.0, "site_moments_μB": {"Ti": [0.59, -0.59]}, "with_spin_orbit": {"sizes_of_spin_moments_μB": {"Ti": 0.56}}, "without_it_on_the_same_k_points": {"sizes_of_spin_moments_μB": {"Ti": 0.58}}, "list_of_orders": [{"order": "the ground state's order (spins opposed in half of the Ti–Ti pairs at 3.89 Å, all at 4.03 Å and none at 4.52 Å)", "energy_meV_per_magnetic_atom": -9.7}, {"order": "spins opposed in half of the Ti–Ti pairs at 3.89 Å, half at 4.03 Å and all at 4.52 Å (0.4 μB on Ti)", "energy_meV_per_magnetic_atom": -5.6}, {"order": "spins opposed in half of the Ti–Ti pairs at 3.89 Å, all at 4.03 Å and all at 4.52 Å (0.3 μB on Ti)", "energy_meV_per_magnetic_atom": -3.6}, {"order": "no moments", "energy_meV_per_magnetic_atom": 0}]}, "structure": {"cell": {"a": 4.048, "c": 14.309}, "sites": [["Ti", "4e", 0, 0, 0.1568], ["Ta", "4c", 0, 0.5, 0], ["Sb", "4e", 0, 0, 0.3526]], "relaxed_in": "r²SCAN", "starting_structure": "a calculated one from the Alexandria database"}, "ground_state": {"method": "r²SCAN", "program": "dft", "energy_above_hull_meV_per_atom": 5}, "notes_on_the_results": {"notes": ["By their coarse meshes of k-points, the list's energies can be several meV off.", "Spins are opposed in half of the Ti–Ti pairs at 3.91 Å and in all at 4.05 Å. The spins form alternating (110) layers, 2.9 Å apart. Only some starts reach its moments, and DFT often gives such a metal moments that the real one lacks, so this one's may not be real.", "This is the lowest state found from 11 collinear starts. The list's distances and energies, per Ti, are from rougher runs with fewer k-points, on the structure relaxed from parallel spins. With the two compared states relaxed and with the full k-points, this state lies 11.0 meV per Ti below the state without moments."]}}